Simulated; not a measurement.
{"formula": "ScHfCu2Al4", "space_group": "Amm2", "property": "orbital make-up of the electronic states", "method": {"name": "r²SCAN, with Löwdin's projections of the states", "program": "our DFT code", "known_error": "In our tests on 61 crystals, our DFT code and VASP agreed within 0.05 eV on a centre and 1 point on a share nine times in ten, but another choice of orbitals often changes a share by 10 to 60% of itself, and typically moves a centre by 0.1 eV, or by 0.3 for an early metal's d and 0.7 for a metal's p."}, "notes": ["Our DFT code projects the states on free atoms' orbitals, made orthogonal by Löwdin's method, and our own script averages over energy, so counts and shares are approximate.", "A shell's centre is the mean energy of the middle 80% of its filled states, over all its element's atoms, and its marks are the means around their 10% and 90% points. Its count includes its share of the bonds, so a formally empty shell has one too.", "Energies are from the Fermi level, and states are counted down to −12 eV, or −17 for Sc 3d, Hf 5d and Al 3p. A shell may have gaps between its marks, so its centre is a mean and needn't be a level. Weight in a distant band can pull a mark far out, and the centre too.", "Densities of states are of both spins, and are converged to about 5%, except beside narrow peaks and in dips. Those at the Fermi level are averaged over about 0.1 eV, so beside a steep edge they take in its tail.", "The rest of the states lies in shells that aren't named, such as most elements' outer s, or in no orbital, as between the atoms. Most metals' empty p shells aren't projected on, so their neighbours' counts and shares take in part of that weight.", "The d shell of Sc is wide enough to take in part of the neighbours' states, so its weight in the filled states and at the Fermi level can be too high.", "These states are calculated without spin–orbit coupling, which would split Hf 5d."], "structure": {"cell": {"a": 6.591, "b": 4.037, "c": 9.653}, "sites": [["Sc", "2a", 0, 0, 0], ["Hf", "2b", 0.5, 0, 0.1458], ["Cu", "2a", 0, 0, 0.2852], ["Cu", "2b", 0.5, 0, 0.8601], ["Al", "4c", 0.2003, 0, 0.706], ["Al", "4c", 0.3039, 0, 0.438]], "relaxed_in": "r²SCAN", "starting_structure": "a calculated one from the Open Quantum Materials Database"}, "values": {"filled_shells": {"Sc 3d": {"electrons_per_atom": 1.9, "centre_eV": -2.09, "lower_mark_eV": -5.6, "upper_mark_eV": -0.2}, "Hf 5d": {"electrons_per_atom": 3.2, "centre_eV": -2.38, "lower_mark_eV": -6.1, "upper_mark_eV": -0.3}, "Cu 3d": {"electrons_per_atom": 9.7, "centre_eV": -4.24, "lower_mark_eV": -5.0, "upper_mark_eV": -3.3}, "Al 3p": {"electrons_per_atom": 2.5, "centre_eV": -3.55, "lower_mark_eV": -7.4, "upper_mark_eV": -1.0}}, "states_at_the_fermi_level_per_eV_per_atom": 0.49, "mean_states_per_eV_per_atom_in_ranges_from_the_fermi_level": {"−1.5 to 0 eV": 0.4, "−0.3 to 0 eV": 0.47, "0 to 0.3 eV": 0.71, "0 to 1.5 eV": 0.57}, "shares_at_the_fermi_level_percent": {"Hf 5d": 29, "Al 3p": 26, "Sc 3d": 26, "Cu 3d": 7, "the rest": 11}, "states_at_the_fermi_level_per_eV_per_atom_of_its_element": {"Sc 3d": 1.03, "Hf 5d": 1.15, "Cu 3d": 0.13, "Al 3p": 0.26}}, "ground_state": {"method": "r²SCAN", "program": "our DFT code", "energy_above_hull_meV_per_atom": 45, "magnetic_order": "none"}, "notes_on_the_results": {"notes": ["Within 1.5 eV of the Fermi level the density of states, per eV and atom and averaged over about 0.1 eV, is highest (0.80) at +0.20 eV. It stays above half of that from −0.28 to +1.48 eV. Within 1.5 eV of the Fermi level it is lowest (0.27) at −0.50 eV."]}, "run_times": {"this_property": ["Our DFT code, r²SCAN single point with density of states (8 atoms, 600 k-points, 3,240-point k-mesh for the density of states): 54 s on 16 vCPUs (AMD EPYC)."]}}